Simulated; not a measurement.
{"formula": "ThTe2I2", "space_group": "C2/m", "property": "Bader charges", "method": {"name": "r²SCAN+rVV10, with Bader's analysis of the density", "program": "our DFT code", "known_error": "In our tests on over 100 crystals, our DFT code's and VASP's mean charges of an element differed by 0.01 e in the median, and by about 0.3 e at most, in perchlorates, where our DFT code's match a calculation with all the electrons."}, "notes": ["A Bader charge is not an oxidation state: in a salt it's usually smaller, and in an alloy it also counts how the atoms share the space.", "Our own script averages the atoms' charges, and gives any maximum of the density on a bond between two like atoms of a non-metal or metalloid to those atoms.", "The values leave out spin–orbit coupling."], "caution": "The crystal's structure or ground state is in some doubt; see the notes after the results.", "structure": {"cell": {"a": 7.665, "b": 14.416, "c": 7.758, "beta": 110.69}, "sites": [["Th", "4g", 0, 0.1422, 0], ["Te", "4i", 0.1324, 0, 0.3424], ["Te", "4i", 0.3438, 0, 0.1214], ["I", "8j", 0.2294, 0.2081, 0.7451]], "relaxed_in": "r²SCAN+rVV10", "starting_structure": "a measured one from the Crystallography Open Database"}, "values": {"mean_charges_e": {"Th": 2.07, "Te": -0.45, "I": -0.59}, "mean_basin_volumes_Å3": {"Th": 22.7, "Te": 42.3, "I": 45.4}}, "ground_state": {"method": "r²SCAN+rVV10", "program": "our DFT code", "energy_above_hull_meV_per_atom": 0, "magnetic_order": "none"}, "notes_on_the_results": {"notes": ["The remaining notes are on the crystal's structure and ground state.", "At its size, the gap in r²SCAN+rVV10 is typically 20 to 40% too narrow, by our tests, and can be under half the real one."]}, "run_times": {"this_property": ["Our DFT code, r²SCAN+rVV10 single point with Bader charges (10 atoms, 108 k-points): 14 s on 16 vCPUs (AMD EPYC)."]}}